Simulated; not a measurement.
{"formula": "Ir2Si", "space_group": "Fm-3m", "property": "relaxed structure and formation energy", "method": {"name": "r²SCAN", "program": "our DFT code", "known_error": "On alloys and other crystals with few anions or none in our tests, it missed measured formation enthalpies by 0.05 eV per atom and volumes by 1.5% on average. Its competing phases and elements may have used one too. Put on one zero, their energies agreed within 0.13 meV per atom in nine of ten, but about one magnetic run in fifty ended in another state."}, "notes": ["A learned potential took the relaxation's first steps, and DFT finished it. No distortion of lower symmetry was looked for, except any that an order of spins or orbitals brings, so the crystal may be unstable against one.", "The values with spin–orbit coupling rest on a further run, with no atom moved. All the others leave it out. In our tests on six compounds, our DFT code and VASP differed by 0.01 eV per atom on average in the coupling's effect on the formation energy.", "The hull is built from a list of measured and predicted phases of these elements, in the same method. Most of those were relaxed by a learned potential and then loosely by DFT, which in a few left the potential's cell as it was.", "In our tests the cohesive energies of 22 transition metals missed by 0.4 eV per atom on average, and a compound carries its elements' errors in proportion.", "The states at the Fermi level are averaged over about 0.1 eV.", "The formation energy is relative to fcc Ir and diamond Si."], "structure": {"cell": {"a": 5.61}, "sites": [["Ir", "8c", 0.25, 0.25, 0.25], ["Si", "4a", 0, 0, 0]], "relaxed_in": "r²SCAN", "before_relaxation": {"source": "a calculated one from the Alexandria database", "space_group": "Fm-3m", "cell": {"a": 5.652}, "sites": [["Ir", "8c", 0.25, 0.25, 0.25], ["Si", "4a", 0, 0, 0]]}}, "values": {"formation_energy_eV_per_atom": -0.535, "energy_above_hull_meV_per_atom": 31, "cohesive_energy_eV_per_atom": 6.84, "band_gap_eV": 0.0, "states_at_fermi_level_per_eV_per_atom": 0.78, "unenhanced_sommerfeld_coefficient_mJ_per_K2_per_mol_of_atoms": 1.85, "density_g_per_cm3": 15.52, "volume_Å3_per_atom": 14.71, "magnetic_order": "none", "formation_energy_with_spin_orbit_eV_per_atom": -0.514, "band_gap_with_spin_orbit_eV": 0.0, "states_at_fermi_level_with_spin_orbit_per_eV_per_atom": 0.79, "dimensions_of_bonding": 3, "is_polar": false, "nearest_neighbours_Å": {"Ir–Si": 2.43}, "neighbours": {"Ir": "4 Si at 2.43 Å and 6 Ir at 2.80 Å", "Si": "8 Ir at 2.43 Å [cube]"}, "shortest_distances_of_other_pairs_Å": {"Si–Si": 3.97}, "lowest_mixture_of_other_formulas": [{"formula": "Ir3Si2", "space_group": "P-3m1", "share_of_atoms": 0.833, "formation_energy_eV_per_atom": -0.68, "structure_is_by_analogy": true}, {"formula": "Ir", "share_of_atoms": 0.167}], "energy_above_that_mixture_meV_per_atom": 31}, "measured": ["Measured on Ir2Si (Pnma): density 17.066 g/cm³ (X-ray)."], "notes_on_the_results": {"notes": ["Another structure of this formula, one from the Materials Project in space group Pnma, lies 43 meV per atom above the crystal.", "The relaxed crystal is itself among the listed phases, one from Alexandria.", "No lower state came from starting with parallel spins."]}, "run_times": {"relaxation_and_ground_state": ["The learned potential PET-MAD, first guess at the structure, which DFT may not use (3 atoms): 13 s on 4 vCPUs (AMD EPYC).", "Our DFT code, r²SCAN single point, 4 runs (3 atoms): from 4 s (9×9×9 k-mesh, light settings) to 7 s (6×6×6 k-mesh, spin-polarised) on 4 vCPUs (AMD EPYC), summing to 20 s.", "Our DFT code, r²SCAN relaxation, 2 runs (3 atoms): 8 s (17×17×17 k-mesh, 3 steps) and 9 s (1,024 k-points, 5 steps) on 4 vCPUs (AMD EPYC).", "Our DFT code, r²SCAN single point with band energies (3 atoms, 1,024 k-points, bands at 177 k-points): 8 s on 4 vCPUs (AMD EPYC).", "Our DFT code, r²SCAN single point with density of states (3 atoms, 15×15×15 k-mesh): 8 s on 4 vCPUs (AMD EPYC).", "Our DFT code, r²SCAN+SOC single point with density of states (3 atoms, 15×15×15 k-mesh): 7 s on 16 vCPUs (AMD EPYC).", "Together these used 6.3 vCPU-minutes."]}}